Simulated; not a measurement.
{"formula": "BiCoIrO6", "space_group": "P4_2nm", "property": "Mössbauer parameters", "of": {"nucleus": "193Ir"}, "method": {"name": "r²SCAN", "program": "dft", "known_error": "These runs use the DFT code's usual PAW data, as the ground state did."}, "notes": ["The hyperfine field rests on the calculated magnetic order, leaves out its orbital and dipolar parts, which can be as large, and isn't given as a value. It has hardly been tested at this nucleus, and may be several times off.", "Spin–orbit coupling is left out, which can move the gradients at and beside Bi and Ir. In our tests it moved some heavy elements' by next to nothing, and Bi's in Bi₂Se₃ by over half.", "The gradients are those of the magnetic state, whose order, uneven filling of the orbitals or slight distortion can give a site a gradient or an asymmetry that the structure's symmetry forbids.", "The gradient at Ir depends on how its open d shell is filled, which spin–orbit coupling, left out here, can change. In our tests on four salts of Fe with nearly degenerate d orbitals, the splittings were mostly 1.6 to 3 times too large.", "The remaining notes are on the crystal's structure and ground state.", "The magnetic orders were compared without spin–orbit coupling, which is strong on Ir, and can change which is lowest.", "r²SCAN+U can choose the wrong magnetic order, or give one to a crystal that really has none."], "caution": "The crystal's structure or ground state is in some doubt; see the notes after the results.", "structure": {"cell": {"a": 4.684, "c": 9.66}, "sites": [["Bi", "2a", 0, 0, 0], ["Co", "2a", 0, 0, 0.3309], ["Ir", "2a", 0, 0, 0.6679], ["O", "4c", 0.1796, 0.1796, 0.5051], ["O", "4c", 0.1938, 0.1938, 0.8187], ["O", "4c", 0.2091, 0.2091, 0.1714]], "relaxed_in": "r²SCAN+U (U = 2.3 eV on Co)", "starting_structure": "a calculated one from the Alexandria database"}, "values": {"sites": {"Ir": {"isomer_shift_mm_per_s": 0.02, "quadrupole_splitting_mm_per_s": -2.76, "Vzz_1e21_V_per_m2": -16.6, "asymmetry": 0.7, "Vzz_axis": "along c", "contact_hyperfine_field_T": null}}}, "ground_state": {"method": "r²SCAN+U", "program": "dft", "energy_above_hull_meV_per_atom": 23, "magnetic_order": "antiferromagnetic"}, "notes_on_the_results": {"notes": ["The parameters are for atoms at rest. Velocities are for the γ ray of 73 keV. They are calculated without the U, on the structure and in the magnetic order that r²SCAN+U gave. The splitting has the sign of eQVzz, for the ground level's tabulated quadrupole moment Q of +751 mb (Stone, IAEA, INDC(NDS)-0833, 2021).", "At Ir the calculation gives a contact hyperfine field of size 51.8 T.", "By Löwdin's projections in the DFT code, Ir's d orbitals hold 6.72 electrons, and dxy + dx²−y² − (dxz + dyz)/2 − dz² is −0.09, with z along the axis of Vzz. These counts move charge from anions to cations, so they compare only between sites with like neighbours, and to about 0.03 electron. A positive imbalance makes Vzz more positive, but uneven p orbitals, which aren't counted, often outweigh it.", "The isomer shift is against Ir metal, from the density at the nucleus by a straight line that is fitted to the measured shifts of 7 sites. So few sites make the known error itself unsure, and five of them are complex ions, which we calculated in salts of our own choice.", "The remaining notes are on the crystal's structure and ground state.", "The electrons with a U may settle in several states, and this is the lowest that a search found in this cell.", "The crystal has moments on Ir, which has no U, and in our tests on such compounds so narrow a gap in r²SCAN+U was typically a seventh of HSE06's.", "We don't give the band gap with spin–orbit coupling, which is in doubt."]}, "run_times": {"this_property": ["r²SCAN single point with electric field gradients (36 atoms, 243 k-points, spin-polarised): 2.0 min on 16 vCPUs (Intel Xeon).", "r²SCAN single point with electric field gradients on a coarser k-mesh as a check (36 atoms, 147 k-points, spin-polarised): 5.0 min on 4 vCPUs (Intel Xeon).", "r²SCAN single point (36 atoms, 32 k-points, spin-polarised): 2.0 min on 4 vCPUs (AMD EPYC).", "r²SCAN single point, 2 runs (36 atoms, 243 k-points, spin-polarised): 2.3 to 2.4 min each on 16 vCPUs (AMD EPYC).", "Together these used 2.2 vCPU-hours."]}}